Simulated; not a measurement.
{"formula": "Sr2YCu2CoO7", "space_group": "Ima2", "property": "orbital make-up of the electronic states", "method": {"name": "r²SCAN+U (U = 2.3 eV on Co), with Löwdin's projections of the states", "program": "our DFT code", "known_error": "In our tests on eleven compounds of Cr to Ni, VASP's U, which acts on other orbitals than our DFT code's, gave the d states 1 to 9 points more of the valence edge, in one made the lowest empty state another band's, and moved the d states' centre up by up to 0.4 eV and the anion's p down by up to 0.6 in the five where those were compared, while another choice of orbitals often changes a share by 10 to 60% of itself."}, "notes": ["Our DFT code projects the states on free atoms' orbitals, made orthogonal by Löwdin's method, and our own script averages over energy, so counts and shares are approximate.", "A shell's centre is the mean energy of the middle 80% of its filled states, over all its element's atoms, and its marks are the means around their 10% and 90% points. Its count includes its share of the bonds, so a formally empty shell has one too.", "What a shell has below the lowest energy that is counted, as in the 2s bands of N, O and F, is left out, so its count can be short.", "Energies are from the valence-band top, and states are counted down to −12 eV. A shell may have gaps between its marks, so its centre is a mean and needn't be a level. Weight in a distant band can pull a mark far out, and the centre too.", "The U lowers the filled states of the shell that it acts on and raises the empty ones, so these figures depend on its size.", "The shares of the highest filled and the lowest empty state are means over any states that are degenerate with them. Those within 0.3 eV can differ, since a flatter band nearby can outweigh that state.", "The rest of the states lies in shells that aren't named, such as most elements' outer s, or in no orbital, as between the atoms. Most metals' empty p shells aren't projected on, so their neighbours' counts and shares take in part of that weight.", "The empty d shell of Sr is projected on for the shares, and not for the counts.", "The d shells of Sr and Y are wide enough to take in part of the neighbours' states, so their weight in the filled states can be too high.", "The remaining notes are on the crystal's structure and ground state.", "r²SCAN binds monovalent Cu in oxides too weakly against divalent Cu and the metal, by about 0.1 eV for each Cu atom in our test against measurement. So it makes Cu₂O unstable against CuO and Cu, though the real one is stable.", "r²SCAN+U can choose the wrong magnetic order, or give one to a crystal that really has none."], "caution": "The crystal's structure or ground state is in some doubt; see the notes after the results.", "values": {"filled_shells": {"Y 4d": {"electrons_per_atom": 1.2, "centre_eV": -3.93, "lower_mark_eV": -6.0, "upper_mark_eV": -1.7}, "Cu 3d": {"electrons_per_atom": 9.2, "centre_eV": -2.7, "lower_mark_eV": -5.2, "upper_mark_eV": -1.1}, "Co 3d": {"electrons_per_atom": 6.9, "centre_eV": -4.73, "lower_mark_eV": -6.6, "upper_mark_eV": -1.3}, "O 2p": {"electrons_per_atom": 5.2, "centre_eV": -3.15, "lower_mark_eV": -5.6, "upper_mark_eV": -1.1}}, "shares_within_0.3_eV_of_the_valence_band_top_percent": {"O 2p": 54, "Cu 3d": 38, "Co 3d": 2, "the rest": 5}, "shares_within_0.3_eV_of_the_conduction_band_bottom_percent": {"Cu 3d": 63, "O 2p": 22, "Y 4d": 1, "the rest": 13}, "shares_of_the_highest_filled_state_percent": {"O 2p": 58, "Cu 3d": 38, "the rest": 4}, "shares_of_the_lowest_empty_state_percent": {"Cu 3d": 66, "O 2p": 18, "Y 4d": 1, "the rest": 15}}, "structure": {"cell": {"a": 22.829, "b": 5.439, "c": 5.384}, "sites": [["Sr", "8c", 0.1514, 0.0094, 0], ["Y", "4a", 0, 0, 0.0011], ["Cu", "8c", 0.0716, 0.5001, 0.0016], ["Co", "4b", 0.25, 0.5609, 0.9625], ["O", "4b", 0.25, 0.6146, 0.6078], ["O", "8c", 0.062, 0.2466, 0.2484], ["O", "8c", 0.0647, 0.7475, 0.2543], ["O", "8c", 0.1745, 0.0335, 0.516]], "relaxed_in": "r²SCAN+U (U = 2.3 eV on Co)", "starting_structure": "a calculated one from the Materials Project"}, "ground_state": {"method": "r²SCAN+U", "program": "our DFT code", "energy_above_hull_meV_per_atom": 9, "magnetic_order": "antiferromagnetic"}, "notes_on_the_results": {"notes": ["The remaining notes are on the crystal's structure and ground state.", "The electrons with a U may settle in several states, and this is the lowest that a search found in this cell.", "The crystal has moments on Cu, which has no U, and in our tests on such compounds the gap in r²SCAN+U was typically a third of HSE06's."]}, "run_times": {"this_property": ["Our DFT code, r²SCAN+U single point with density of states, 2 runs (26 atoms, 6×6×6 k-mesh, 11×11×11 k-mesh for the density of states, spin-polarised): 9.1 to 10 min each on 16 vCPUs (AMD EPYC).", "Of these, the runs added for the analysis of the shells (methods run: r²SCAN+U) used 2.7 vCPU-hours.", "Of these, the runs added for the analysis of the band edges (methods run: r²SCAN+U) used 2.4 vCPU-hours.", "A calculation may also rest on runs that weren't added for it."]}}